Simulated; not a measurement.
{"formula": "Ta5Mo4Ir", "space_group": "P4/mmm", "property": "electric field gradients and quadrupole couplings", "method": {"name": "r²SCAN", "program": "dft", "known_error": "These runs use's own PAW data, which differ from the ground state's."}, "notes": ["The gradients are for atoms at rest. Vzz is the tensor's principal value of largest size. A coupling is the size of eQVzz/h, for the isotope's tabulated quadrupole moment Q (Stone, IAEA, INDC(NDS)-0833, 2021). A site's number counts its element's sites in the structure's order.", "Spin–orbit coupling is left out, which can move the gradients at and beside Ta and Ir. In our tests it moved some heavy elements' by next to nothing, and Bi's in Bi₂Se₃ by over half."], "values": {"sites": {"Ta1": {"Vzz_1e21_V_per_m2": null}, "Ta2": {"Vzz_1e21_V_per_m2": null}, "Ta3": {"Vzz_1e21_V_per_m2": 4.08, "asymmetry": 0.0, "isotope": "181Ta", "quadrupole_coupling_size_MHz": 312, "highest_NQR_line_MHz": 67.0}, "Mo1": {"Vzz_1e21_V_per_m2": null}, "Mo2": {"Vzz_1e21_V_per_m2": 3.78, "asymmetry": 0.0, "isotope": "95Mo", "quadrupole_coupling_size_MHz": 2.01, "highest_NQR_line_MHz": 0.603}, "Ir": {"Vzz_1e21_V_per_m2": -27.7, "asymmetry": 0.0, "Vzz_axis": "along c", "isotope": "191Ir", "quadrupole_coupling_size_MHz": 546, "highest_NQR_line_MHz": 273}}}, "structure": {"cell": {"a": 3.224, "c": 15.937}, "sites": [["Ta", "1a", 0, 0, 0], ["Ta", "2g", 0, 0, 0.2018], ["Ta", "2g", 0, 0, 0.3994], ["Mo", "2h", 0.5, 0.5, 0.1005], ["Mo", "2h", 0.5, 0.5, 0.3034], ["Ir", "1d", 0.5, 0.5, 0.5]], "relaxed_in": "r²SCAN", "starting_structure": "a calculated one from the Alexandria database"}, "ground_state": {"method": "r²SCAN", "program": "dft", "energy_above_hull_meV_per_atom": 58, "magnetic_order": "none"}, "notes_on_the_results": {"notes": ["In 10²¹ V/m², Vzz comes out as −0.29 (asymmetry 0.00) at Ta1, −1.75 (asymmetry 0.00) at Ta2 and −0.29 (asymmetry 0.00) at Mo1. That isn't given as a value, since it changes much with the k-points.", "By Löwdin's projections in the DFT code, Ir's d orbitals hold 7.93 electrons, and dxy + dx²−y² − (dxz + dyz)/2 − dz² is +0.03, with z along the axis of Vzz. These counts move charge from anions to cations, so they compare only between sites with like neighbours, and to about 0.03 electron. A positive imbalance makes Vzz more positive, but uneven p orbitals, which aren't counted, often outweigh it.", "The gradient at Ir is less sure than the known error says.", "At Ta3 and Mo2, a coarser mesh of k-points may change the gradient by up to a quarter, or by 0.04 × 10²¹ V/m² where it is small."]}, "run_times": {"this_property": ["r²SCAN single point with electric field gradients (10 atoms, 2,400 k-points): 3.0 min on 4 vCPUs (Intel Xeon).", "r²SCAN single point with electric field gradients on a coarser k-mesh as a check (10 atoms, 1,176 k-points): 58 s on 4 vCPUs (Intel Xeon).", "r²SCAN single point (10 atoms, 512 k-points): 25 s on 4 vCPUs (AMD EPYC).", "Together these used 17 vCPU-minutes."]}}